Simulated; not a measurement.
{"formula": "HgCl2", "space_group": "Pnma", "property": "relaxed structure and ground state", "method": {"name": "optB88-vdW", "program": "VASP 6.6.1", "in_general": "The crystal is relaxed with density functional theory in VASP, a plane-wave PAW code, using optB88-vdW, a nonlocal van der Waals functional, with spin. DFT starts from a learned potential's guess (PET-MAD or PET-OMat) where that lies near the starting structure, and from the starting structure too where the guess goes far. A few collinear magnetic orders are tried wherever a moment survives, and the relaxation keeps the starting symmetry unless such an order lowers it. All this is at 0 K, for perfectly ordered crystals, without zero-point energy, spin–orbit coupling or a Hubbard U. VASP gives the energies, forces and stresses, and our own optimiser moves the atoms and the cell, with the stress corrected for the finite cutoff."}, "structure": {"cell": {"a": 12.68, "b": 6.019, "c": 4.319}, "sites": [["Hg", "4c", 0.1263, 0.25, 0.0352], ["Cl", "4c", 0.2712, 0.25, 0.3662], ["Cl", "4c", 0.4824, 0.25, 0.7992]], "relaxed_in": "optB88-vdW", "starting_structure": "a measured one from the Crystallography Open Database", "before_relaxation": {"space_group": "Pnma", "cell": {"a": 12.735, "b": 5.963, "c": 4.325}, "sites": [["Hg", "4c", 0.126, 0.25, 0.05], ["Cl", "4c", 0.255, 0.25, 0.406], ["Cl", "4c", 0.496, 0.25, 0.806]]}}, "values": {"volume_Å3_per_atom": 27.47, "density_g_per_cm3": 5.47, "formation_energy_eV_per_atom": -0.769, "band_gap_eV": 2.59, "least_direct_gap_eV": 2.59, "magnetic_order": "none"}, "measured": ["Measured at an unlisted temperature: a = 12.735 Å, b = 5.963 Å and c = 4.325 Å (Wyckoff, Crystal Structures, volume 1, 1963; COD 9009212). The relaxed volume is 0.4% larger. In the measured cell, the relaxed fractional coordinates put every atom within 0.27 Å of its measured place. One Hg atom's 2 nearest Cl in the measured crystal lie at a mean of 2.26 Å, and in the relaxed one the same atoms lie at a mean of 2.33 Å. Either the calculation or the measurement may be at fault, since published coordinates are often much less sure than the cell."], "notes_on_the_results": {"notes": ["Relaxed HgCl₂: space group Pnma, 12 atoms in the primitive cell, 27.47 Å³ per atom, 5.47 g/cm³", "Neighbours: Hg has 2 Cl at 2.33 Å (180° apart) [4 more Cl at 3.36 to 3.42 Å]. Cl1 has 1 Hg at 2.33 Å. Cl2 has 1 Hg at 2.33 Å.", "The strongest bonds, judged by their lengths, form separate HgCl₂ groups, and the shortest contact between those is Cl–Cl at 3.27 Å.", "DFT ends in this structure both from the starting structure and from a learned potential's guess.", "Formation energy: −0.769 eV per atom, from β-Hg (space group I4/mmm; optB88-vdW puts this form 26 meV per atom lower than α-Hg) and Cl₂ molecules.", "Magnetism: no moments survive from a start with parallel spins.", "Band gap (optB88-vdW): 2.59 eV, direct, at Γ."]}, "run_times": {"this_calculation": ["VASP, optB88-vdW single point, 2 runs (12 atoms, spin-polarised, light settings): 48 s (12 k-points) and 6.2 min (18 k-points) on 16 vCPUs (AMD EPYC).", "The learned potential PET-OMat, finite-difference Hessian to precondition DFT's relaxation, 3 runs (12 atoms): 10 to 11 s each on 4 vCPUs (Intel Xeon), summing to 31 s.", "VASP, optB88-vdW relaxation, 3 runs (12 atoms): from 5.1 min (12 k-points, 5 steps) to 6.3 min (64 k-points, 3 steps) on 16 vCPUs, summing to 17 min.", "VASP, optB88-vdW single point with band energies (12 atoms, 30 k-points, bands at 76 k-points): 2.8 min on 16 vCPUs (AMD EPYC).", "Together these used 7.2 vCPU-hours."]}}